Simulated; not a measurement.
{"formula": "MgAl2O4", "space_group": "Fd-3m", "property": "a dopant's or impurity's charge states, levels and formation energy", "of": {"defect": "V on Mg's site"}, "series": ["Guests on Mg's site in MgAl2O4 (Fd-3m)", "V on Mg's site in different crystals"], "results": {"r²SCAN": {"method": {"name": "r²SCAN supercell at one k-point, searched from several starting structures in PBEsol, corrected for its size, and set against HSE06's band edges, with the energies of the states that are stable or nearly so from a larger supercell of 182 atoms", "program": "VASP 6.6.1 for the supercells and the alignment of the band edges, and our DFT code for the host's permittivities, gap in HSE06 and competing phases, with our own scripts for the search, the relaxations and the size correction", "known_error": "As it's run here, against 45 measured levels of 3d metals on a site (19 in Si or Ge), this method was 0.21 eV off on average, or 17% of the gap (101% at worst), and mostly too high, where guessing mid-gap is 24% off. Any that it didn't find in the gap (8) count as at its edge. That missed our pass mark, since it often mistook the change from one guest to another. As it's run here, 30 levels of 3d metals were 0.19 eV from measured ones on average, or 22% of their mean depth, and mostly too high. Any that it didn't find in the gap (1) count as at its edge. The tests of the method as it's run here weren't blind: the calculation, and our rules for which values count, were refined after results on those cases had been seen, though nothing was fitted to them. With earlier builds and no larger supercell, a blind test passed our mark on 28 levels of Ti to Cu, nearly all in tetrahedral semiconductors, whose depths were 0.18 eV from measured ones on average (21% of the mean depth), though both in gaps of over 3.5 eV were 0.8 eV too high. Formation energies were checked only for 8 interstitial 3d metals in Si, and were 0.43 eV (16%) from measured ones on average, and mostly too low.", "formation_energies": "They are VASP's, all lowered by 0.20 eV, which is our DFT code's difference from it on single points at a charge of +1, each with its own elements. That is because VASP's PAW files here are lighter. At a charge of +3 the shifted energy still lies about 0.22 eV above our DFT code's."}, "values": {"host_band_gap_in_HSE06_eV": 7.18, "stable_charges": [3, 2, 1, 0, -1], "transition_levels": [{"charges": "+3/+2", "above_valence_band_eV": 1.75, "below_conduction_band_eV": 5.43}, {"charges": "+2/+1", "above_valence_band_eV": 2.43, "below_conduction_band_eV": 4.76}, {"charges": "+1/0", "above_valence_band_eV": 5.22, "below_conduction_band_eV": 1.96}, {"charges": "0/-1", "above_valence_band_eV": 7.17, "below_conduction_band_eV": 0.01}], "formation_energy_with_fermi_level_at_valence_band_top_eV": {"+3": -7.86, "+2": -6.1, "+1": -3.68, "0": 1.55, "-1": 8.72}, "formation_energy_with_fermi_level_in_mid_gap_eV": -0.08, "growth_for_these_energies": {"favours_the_defect": "most", "chemical_potentials_from_elements_at_0_K_eV": {"V": -0.04, "Mg": -1.62}, "in_equilibrium_with": ["solid V₈O from the Materials Project", "solid AlV₂O₄ from the Materials Project", "solid Al₂O₃ from the Materials Project"]}, "unpaired_electrons": {"+3": 0, "+2": 1, "+1": 2, "0": 3, "-1": 4}, "capture_of_a_carrier": {"charge_before": 2, "captures": "electron", "zero_phonon_line_eV": 4.76, "relaxation_energy_eV": 1.33, "mean_phonon_energy_meV": 92, "huang_rhys_factor": 14.4, "classical_barrier_to_nonradiative_capture_eV": 2.21, "emission_peak_if_radiative_eV": 3.43, "emission_width_at_300_K_eV": 0.85}}, "bader_charges": {"method": "Bader's partition of r²SCAN's density in our DFT code, on VASP's structures and spins, in units of e. They are usually much smaller than formal charges.", "by_the_cell's_charge": {"+3": {"guest": 2.3, "atom_that_it_replaces": 1.75, "nearest_neighbours": [{"element": "O", "count": 4, "mean_charge": -1.29, "in_the_perfect_crystal": -1.73}]}, "+2": {"guest": 2.15, "atom_that_it_replaces": 1.75, "nearest_neighbours": [{"element": "O", "count": 4, "mean_charge": -1.44, "in_the_perfect_crystal": -1.73}]}, "+1": {"guest": 1.9, "atom_that_it_replaces": 1.75, "nearest_neighbours": [{"element": "O", "count": 4, "mean_charge": -1.58, "in_the_perfect_crystal": -1.73}]}, "0": {"guest": 1.5, "atom_that_it_replaces": 1.75, "nearest_neighbours": [{"element": "O", "count": 4, "mean_charge": -1.67, "in_the_perfect_crystal": -1.73}]}, "−1": {"guest": 0.96, "atom_that_it_replaces": 1.75, "nearest_neighbours": [{"element": "O", "count": 4, "mean_charge": -1.71, "in_the_perfect_crystal": -1.73}]}}}, "second_code": {"method": "Our DFT code repeated the stable states in r²SCAN as single points on VASP's structures and spins, with its own PAW files and its own energies of the elements. It then searched each for a lower electronic state, with the spin free and the atoms held. The structures, the band edges, any change in a larger supercell and any hydrogen-like estimate are taken from the first calculation, so those aren't checked.", "levels_above_valence_band": {"(+3/+2)": {"VASP_eV": 1.75, "dft_eV": 1.86, "difference_as_percent_of_the_gap": 1.5}, "(+2/+1)": {"VASP_eV": 2.43, "dft_eV": 2.53, "difference_as_percent_of_the_gap": 1.5}, "(+1/0)": {"VASP_eV": 5.22, "dft_eV": 5.28, "difference_as_percent_of_the_gap": 0.8}, "(0/−1)": {"VASP_eV": 7.17, "dft_eV": 7.19, "difference_as_percent_of_the_gap": 0.3}}, "formation_energy_from_the_elements_in_mid_gap": {"dft_eV": 1.49, "difference_as_percent": -11.8}, "search_by_charge": {"+3": "It found no state more than 0.05 eV lower.", "+2": "It found no state more than 0.05 eV lower.", "+1": "It found no state more than 0.05 eV lower.", "0": "It found no state more than 0.05 eV lower.", "−1": "It found no state more than 0.05 eV lower."}}, "g0w0": {"method": "Our DFT code ran G₀W₀ from r²SCAN, without spin–orbit coupling, on the host's own cell, with a k-mesh of 3×3×3, and on the defect's closed shells, with the supercell's 84 sites and one k-point. A closed shell's quasiparticle gives the level with the atoms held, and our own code corrects that for the cell's size, taking its charge as a point. VASP's energy of the relaxation that follows is added where an electron leaves, and subtracted where one arrives. A level that takes several electrons at once is the mean of its steps. These levels weren't converged in the cell's size or checked against measurements, and a d or f level can depend strongly on the functional from which G₀W₀ starts.", "host's_gap_eV": 8.76, "levels": {"(+3/+2)": {"r²SCAN's_level_as_percent_of_HSE06's_gap": 24, "G₀W₀'s_level_above_its_valence_band_eV": 2.22, "as_percent_of_its_gap": 25, "steps": [{"from_charge": 3, "to_charge": 2, "G₀W₀'s_level_with_the_atoms_held_eV": 3.38, "r²SCAN's_relaxation_energy_eV": 1.16, "change_in_a_larger_supercell_eV": 0.01}]}}}}, "HSE06": {"method": {"name": "HSE06 supercell at one k-point, with the atoms relaxed from where r²SCAN left them after a search in PBEsol, and corrected for its size, with r²SCAN's changes of energy in a larger supercell of 182 atoms", "program": "Our DFT code, after the semilocal runs in VASP 6.6.1, with our own scripts for the search, the relaxations and the size correction", "known_error": "As it's run here, against 45 measured levels of 3d metals on a site (19 in Si or Ge), this method was 0.18 eV off on average, or 16% of the gap (101% at worst), where guessing mid-gap is 24% off. Any that it didn't find in the gap (7) count as at its edge. That missed our pass mark, since it often mistook the change from one guest to another. As it's run here, 30 levels of 3d metals were 0.18 eV from measured ones on average, or 21% of their mean depth. Any that it didn't find in the gap (5) count as at its edge. The tests of the method as it's run here weren't blind: the calculation, and our rules for which values count, were refined after results on those cases had been seen, though nothing was fitted to them."}, "values": {"host_band_gap_eV": 7.18, "stable_charges": [3, 2, 1, 0, -1], "transition_levels": [{"charges": "+3/+2", "above_valence_band_eV": 1.43, "below_conduction_band_eV": 5.75}, {"charges": "+2/+1", "above_valence_band_eV": 2.13, "below_conduction_band_eV": 5.05}, {"charges": "+1/0", "above_valence_band_eV": 5.08, "below_conduction_band_eV": 2.1}, {"charges": "0/-1", "above_valence_band_eV": 7.18, "below_conduction_band_eV": 0.0}], "capture_of_a_carrier": {"charge_before": 2, "captures": "electron", "zero_phonon_line_eV": 5.05, "relaxation_energy_eV": 1.49, "mean_phonon_energy_meV": 94, "huang_rhys_factor": 15.8, "classical_barrier_to_nonradiative_capture_eV": 2.13, "emission_peak_if_radiative_eV": 3.56, "emission_width_at_300_K_eV": 0.91}}}, "DD-RSH-CAM": {"method": {"name": "DD-RSH-CAM supercell at one k-point, with the atoms relaxed from where r²SCAN left them after a search in PBEsol, and corrected for its size, with r²SCAN's changes of energy in a larger supercell of 182 atoms", "program": "Our DFT code, after the semilocal runs in VASP 6.6.1, with our own scripts for the search, the relaxations and the size correction", "known_error": "As it's run here, against 42 measured levels of 3d metals on a site (19 in Si or Ge), this method was 0.23 eV off on average, or 19% of the gap (89% at worst), where guessing mid-gap is 24% off. Any that it didn't find in the gap (7) count as at its edge. That missed our pass mark, since it often mistook the change from one guest to another. It gave no value for 3 more. As it's run here, 27 levels of 3d metals were 0.44 eV from measured ones on average, or 51% of their mean depth. We count that as a miss. Any that it didn't find in the gap (7) count as at its edge. It gave no value for 3 more, which may be the harder ones. The tests of the method as it's run here weren't blind: the calculation, and our rules for which values count, were refined after results on those cases had been seen, though nothing was fitted to them."}, "values": {"host_band_gap_eV": 9.23, "stable_charges": [3, 2, 1, 0, -1], "transition_levels": [{"charges": "+3/+2", "above_valence_band_eV": 2.04, "below_conduction_band_eV": 7.19}, {"charges": "+2/+1", "above_valence_band_eV": 2.75, "below_conduction_band_eV": 6.49}, {"charges": "+1/0", "above_valence_band_eV": 6.27, "below_conduction_band_eV": 2.97}, {"charges": "0/-1", "above_valence_band_eV": 8.99, "below_conduction_band_eV": 0.24}], "capture_of_a_carrier": {"charge_before": 0, "captures": "hole", "zero_phonon_line_eV": 6.27, "relaxation_energy_eV": 1.53, "mean_phonon_energy_meV": 86, "huang_rhys_factor": 17.7, "classical_barrier_to_nonradiative_capture_eV": 3.68, "emission_peak_if_radiative_eV": 4.74, "emission_width_at_300_K_eV": 0.88}}}}, "formation_energy_from_the_elements_in_mid_gap": {"about": "The guest comes from its element at 0 K, and any atom that it replaces returns to its own, so no compound limits their chemical potentials. The Fermi level is in the middle of HSE06's gap, and each method has its own lowest charge there. The elements have r²SCAN's structures and magnetic orders in each method, but for weak moments and moves worth under 0.05 eV, and any change that r²SCAN found in a larger supercell is added in each. Unless it's noted otherwise, the r²SCAN and rev-vdW-DF2 values are VASP's, shifted by our DFT code's difference from it on single points in r²SCAN. The HSE06 value comes from the same code and supercells as its levels, with no dispersion forces. The rev-vdW-DF2 value comes from single points in VASP on r²SCAN's structures and spins, at each charge within 0.5 eV of the lowest in r²SCAN. HSE06's and rev-vdW-DF2's formation energies haven't been checked against measurements. HSE06's value rests on elemental V, and a hybrid is poorly suited to a metal with partly filled d bands.", "r²SCAN": {"program": "VASP, shifted towards our DFT code", "charge": 1, "energy_eV": 1.49}, "HSE06": {"program": "our DFT code", "charge": 1, "energy_eV": 0.66, "by_charge_with_fermi_level_at_valence_band_top_eV": {"+3": -6.49, "+2": -5.06, "+1": -2.93, "0": 2.15, "−1": 9.33}}, "rev-vdW-DF2": {"program": "VASP, shifted towards our DFT code", "charge": 1, "energy_eV": 2.16}, "agreement": {"on_the_sign": "they agree", "spread_eV": 1.5, "spread_as_percent_of_the_mean_size": 104}}, "explaining_quantities": {"about": "These are for the first supercell, and the charges that came out stable, except those whose energy is only an estimate. Each functional relaxes from the last one's structure, and stops once it's predicted to gain under 8 meV more (16 in r²SCAN, after its first step), so distances may be a few hundredths of an Å off its own minimum, or still the last one's. One k-point can split bonds that should be equal, by as much as 6% for a soft centre in a narrow gap, and so a splitting of that size doesn't show a real distortion. A guest's move off its site may be false too. Orbitals are Kohn–Sham ones at the supercell's one k-point, which misses the band edges, and count from that functional's own valence-band top with no correction for the cell's charge, so they aren't transition levels. The nearest atoms needn't all be bonded.", "host_band_edges_on_r²SCAN's_structure_with_the_mean_potentials_aligned": {"r²SCAN": {"valence_band_top_eV": 0.0, "conduction_band_bottom_eV": 6.2}, "HSE06": {"valence_band_top_eV": -0.86, "conduction_band_bottom_eV": 6.32}}, "host_static_permittivity_in_r²SCAN_principal_values": [8.0, 8.0, 8.0], "r²SCAN": {"moments_and_shares": "within VASP's atomic spheres", "nearest_atoms_of_the_replaced_atom_Å": {"O": [1.94, 1.94, 1.94, 1.94]}, "by_charge": {"+3": {"no_atom_moved_in_this_functional": true, "nearest_atoms_Å": {"O": [1.74, 1.74, 1.74, 1.74]}, "guest_off_its_site_Å": 0.01, "largest_move_of_a_host_atom_Å": 0.21, "the_cell's_moment_μB": 0, "highest_filled_orbital": {"eV": -0.08, "percent_on_the_guest": 0}, "lowest_empty_orbital": {"eV": 2.17, "percent_on_the_guest": 79}}, "+2": {"nearest_atoms_Å": {"O": [1.81, 1.81, 1.82, 1.82]}, "guest_off_its_site_Å": 0.01, "largest_move_of_a_host_atom_Å": 0.13, "the_cell's_moment_μB": 1, "moment_on_the_guest_μB": 0.96, "highest_filled_orbital": {"eV": 1.73, "percent_on_the_guest": 79}, "lowest_empty_orbital": {"eV": 2.34, "percent_on_the_guest": 82}}, "+1": {"nearest_atoms_Å": {"O": [1.91, 1.91, 1.91, 1.91]}, "guest_off_its_site_Å": 0.0, "largest_move_of_a_host_atom_Å": 0.04, "the_cell's_moment_μB": 2, "moment_on_the_guest_μB": 1.84, "highest_filled_orbital": {"eV": 2.24, "percent_on_the_guest": 85}, "lowest_empty_orbital": {"eV": 4.63, "percent_on_the_guest": 84}}, "0": {"nearest_atoms_Å": {"O": [2.0, 2.01, 2.01, 2.03]}, "guest_off_its_site_Å": 0.06, "largest_move_of_a_host_atom_Å": 0.12, "the_cell's_moment_μB": 3, "moment_on_the_guest_μB": 2.58, "highest_filled_orbital": {"eV": 4.74, "percent_on_the_guest": 87}, "lowest_empty_orbital": {"eV": 6.09, "percent_on_the_guest": 88}}, "-1": {"nearest_atoms_Å": {"O": [1.97, 2.05, 2.05, 2.27]}, "guest_off_its_site_Å": 0.29, "largest_move_of_a_host_atom_Å": 0.2, "the_cell's_moment_μB": 4, "moment_on_the_guest_μB": 2.98, "highest_filled_orbital": {"eV": 5.78, "percent_on_the_guest": 87}, "lowest_empty_orbital": {"eV": 6.98, "percent_on_the_guest": 72}}}}, "HSE06": {"moments_and_shares": "Hirshfeld's and Voronoi's, in our DFT code", "nearest_atoms_of_the_replaced_atom_Å": {"O": [1.94, 1.94, 1.94, 1.94]}, "by_charge": {"+3": {"nearest_atoms_Å": {"O": [1.71, 1.71, 1.71, 1.71]}, "guest_off_its_site_Å": 0.01, "largest_move_of_a_host_atom_Å": 0.24, "the_cell's_moment_μB": 0, "highest_filled_orbital": {"eV": -0.09, "percent_on_the_guest": 0}, "lowest_empty_orbital": {"eV": 3.9, "percent_on_the_guest": 69}}, "+2": {"nearest_atoms_Å": {"O": [1.79, 1.79, 1.8, 1.8]}, "guest_off_its_site_Å": 0.0, "largest_move_of_a_host_atom_Å": 0.15, "the_cell's_moment_μB": 1, "moment_on_the_guest_μB": 0.9, "highest_filled_orbital": {"eV": 1.16, "percent_on_the_guest": 60}, "lowest_empty_orbital": {"eV": 4.08, "percent_on_the_guest": 74}}, "+1": {"nearest_atoms_Å": {"O": [1.89, 1.9, 1.9, 1.9]}, "guest_off_its_site_Å": 0.0, "largest_move_of_a_host_atom_Å": 0.05, "the_cell's_moment_μB": 2, "moment_on_the_guest_μB": 1.79, "highest_filled_orbital": {"eV": 1.71, "percent_on_the_guest": 71}, "lowest_empty_orbital": {"eV": 6.31, "percent_on_the_guest": 72}}, "0": {"nearest_atoms_Å": {"O": [2.0, 2.0, 2.0, 2.01]}, "guest_off_its_site_Å": 0.04, "largest_move_of_a_host_atom_Å": 0.1, "the_cell's_moment_μB": 3, "moment_on_the_guest_μB": 2.6, "highest_filled_orbital": {"eV": 4.6, "percent_on_the_guest": 76}, "lowest_empty_orbital": {"eV": 7.75, "percent_on_the_guest": 67}}, "-1": {"nearest_atoms_Å": {"O": [1.96, 2.03, 2.03, 2.27]}, "guest_off_its_site_Å": 0.29, "largest_move_of_a_host_atom_Å": 0.18, "the_cell's_moment_μB": 4, "moment_on_the_guest_μB": 3.12, "highest_filled_orbital": {"eV": 6.15, "percent_on_the_guest": 57}, "lowest_empty_orbital": {"eV": 8.0, "percent_on_the_guest": 2}}}}, "DD-RSH-CAM": {"moments_and_shares": "Hirshfeld's and Voronoi's, in our DFT code", "nearest_atoms_of_the_replaced_atom_Å": {"O": [1.95, 1.95, 1.95, 1.95]}, "by_charge": {"+3": {"nearest_atoms_Å": {"O": [1.69, 1.69, 1.69, 1.69]}, "guest_off_its_site_Å": 0.01, "largest_move_of_a_host_atom_Å": 0.27, "the_cell's_moment_μB": 0, "highest_filled_orbital": {"eV": -0.11, "percent_on_the_guest": 0}, "lowest_empty_orbital": {"eV": 6.59, "percent_on_the_guest": 70}}, "+2": {"nearest_atoms_Å": {"O": [1.78, 1.79, 1.79, 1.79]}, "guest_off_its_site_Å": 0.0, "largest_move_of_a_host_atom_Å": 0.17, "the_cell's_moment_μB": 1, "moment_on_the_guest_μB": 0.93, "highest_filled_orbital": {"eV": 0.24, "percent_on_the_guest": 33}, "lowest_empty_orbital": {"eV": 6.72, "percent_on_the_guest": 75}}, "+1": {"nearest_atoms_Å": {"O": [1.9, 1.9, 1.9, 1.9]}, "guest_off_its_site_Å": 0.0, "largest_move_of_a_host_atom_Å": 0.05, "the_cell's_moment_μB": 2, "moment_on_the_guest_μB": 1.82, "highest_filled_orbital": {"eV": 0.56, "percent_on_the_guest": 50}, "lowest_empty_orbital": {"eV": 9.11, "percent_on_the_guest": 69}}, "0": {"nearest_atoms_Å": {"O": [2.01, 2.01, 2.02, 2.03]}, "guest_off_its_site_Å": 0.03, "largest_move_of_a_host_atom_Å": 0.11, "the_cell's_moment_μB": 3, "moment_on_the_guest_μB": 2.66, "highest_filled_orbital": {"eV": 3.99, "percent_on_the_guest": 75}, "lowest_empty_orbital": {"eV": 10.04, "percent_on_the_guest": 3}}, "-1": {"nearest_atoms_Å": {"O": [1.99, 2.03, 2.04, 2.29]}, "guest_off_its_site_Å": 0.3, "largest_move_of_a_host_atom_Å": 0.18, "the_cell's_moment_μB": 4, "moment_on_the_guest_μB": 3.15, "highest_filled_orbital": {"eV": 6.9, "percent_on_the_guest": 52}, "lowest_empty_orbital": {"eV": 10.11, "percent_on_the_guest": 2}}}}}, "structure": {"host": {"relaxed_in": "r²SCAN", "relaxed_by": "our DFT code", "origin_choice": 2, "cell": {"a": 8.085}, "sites": [["Mg", "8a", 0.125, 0.125, 0.125], ["Al", "16d", 0.5, 0.5, 0.5], ["O", "32e", 0.2636, 0.2636, 0.2636]], "starting_structure": "a measured one from the Crystallography Open Database"}, "defect_in_r²SCAN": {"supercell_vectors_Å": [[-8.085, -4.042, 4.042], [-4.042, 4.042, 8.085], [-4.042, 8.085, -4.042]], "the_16_nearest_atoms_from_the_guest_by_charge_Å": {"+3": [["O", -1.0, 1.0, -1.0], ["O", 1.0, 1.01, 0.99], ["O", 1.0, -1.01, -1.0], ["O", -1.0, -1.01, 1.0], ["O", 3.14, -0.87, 0.88], ["O", 0.88, -0.87, 3.14], ["O", 0.89, 0.88, -3.14], ["O", -3.14, 0.89, 0.89], ["O", -0.89, -0.9, -3.14], ["O", -3.14, -0.9, -0.89], ["O", 0.88, 3.16, -0.9], ["O", -0.9, 3.16, 0.89], ["O", 3.15, 0.92, -0.92], ["O", -0.92, 0.92, 3.16], ["O", -0.9, -3.17, -0.9], ["O", 0.9, -3.17, 0.9]], "+2": [["O", -1.04, 1.07, -1.04], ["O", 1.04, -1.07, -1.03], ["O", 1.04, 1.07, 1.04], ["O", -1.03, -1.07, 1.04], ["O", -3.13, 0.89, 0.9], ["O", 0.9, 0.89, -3.13], ["O", -3.13, -0.9, -0.89], ["O", -0.89, -0.9, -3.13], ["O", 0.89, -0.88, 3.14], ["O", 3.14, -0.88, 0.89], ["Al", -0.99, 1.0, -3.08], ["Al", -3.08, 1.0, -0.99], ["Al", 1.0, -1.01, -3.08], ["Al", -3.08, -1.01, 1.0], ["Al", 3.09, -1.0, -1.0], ["Al", -1.0, -1.0, 3.09]], "+1": [["O", -1.1, -1.11, 1.1], ["O", -1.1, 1.1, -1.1], ["O", 1.11, 1.1, 1.1], ["O", 1.1, -1.11, -1.1], ["Al", -3.06, 1.0, -1.01], ["Al", -1.01, -1.01, 3.06], ["Al", -3.06, -1.01, 1.01], ["Al", 1.01, 3.06, 1.01], ["Al", 3.07, 1.01, 1.0], ["Al", -1.01, 1.01, -3.06], ["Al", 3.06, -1.01, -1.01], ["Al", -1.01, 3.07, -1.01], ["Al", 1.01, 1.01, 3.07], ["Al", 1.01, -1.01, -3.07], ["Al", -1.01, -3.07, 1.01], ["Al", 1.01, -3.07, -1.01]], "0": [["O", 1.13, 1.2, 1.13], ["O", -1.21, -1.18, 1.09], ["O", 1.09, -1.18, -1.21], ["O", -1.19, 1.14, -1.19], ["O", 0.86, -0.9, 3.08], ["O", 3.09, -0.9, 0.85], ["Al", 0.98, 1.03, 3.01], ["Al", 3.02, 1.03, 0.98], ["Al", -1.06, -1.03, 2.99], ["Al", 3.0, -1.03, -1.06], ["O", -0.93, 0.89, 3.08], ["O", 3.09, 0.89, -0.94], ["O", 0.86, -3.15, 0.86], ["Al", 0.99, 3.07, 0.99], ["Al", -1.06, -3.06, 0.97], ["Al", 0.97, -3.06, -1.06]], "-1": [["O", -1.38, 1.0, -0.99], ["O", 1.13, 0.95, 1.42], ["O", 1.14, -1.42, -0.95], ["O", -1.25, -1.34, 1.34], ["Mg", 1.85, 1.74, -1.74], ["Al", -1.12, 0.83, -2.85], ["Al", -1.13, 2.87, -0.83], ["O", 0.81, 0.7, -3.01], ["O", 0.8, 3.01, -0.7], ["Al", 0.95, -1.21, -2.83], ["Al", 0.94, 2.84, 1.21], ["O", 3.12, 0.7, -0.69], ["O", -0.98, -1.09, -2.94], ["O", -0.99, 2.95, 1.09], ["Al", 2.97, 0.82, 1.22], ["Al", 2.98, -1.22, -0.81]]}}}, "notes": {"on all the methods": ["Charges from +3 to −3 were calculated, in a supercell of 84 atoms whose images lie 9.9 Å apart. There, at one mean-value k-point, away from Γ, VASP relaxed 64 defect structures with PBEsol, and then, with r²SCAN, the best at each charge that the defect held. A relaxation stops, often at its first step in the second functional, once it is predicted to gain under 4 meV more in the first or 8 meV in the second (16 after its first step), and that gain is counted. One that runs out of steps may have up to 50 meV left. The size correction (after Kumagai and Oba) uses a static permittivity of 8.0. Of the structures in PBEsol, 20 began from random distortions, at charges of +3, +2, +1, 0 and −1. Where PBEsol left other forms near the best there, the lowest few were relaxed in r²SCAN too. Last, five in PBEsol began from the best structure of a nearby charge. That stage found no clearly lower state that is counted. Afterwards the best structure was relaxed again in r²SCAN with another net moment: 4 μB at −3. Such starting structures were picked by the spins that a hybrid or a second code had found in a first pass, by close d orbitals, or by the next charge's new spin. That gave a lower state, in the first supercell by 0.56 eV at −3 (from 2 to 4 μB).", "Only the nearest neighbours are listed, so longer bonds may be left out.", "Every value leaves out spin–orbit coupling, which in r²SCAN hardly changes the host's gap.", "The host was relaxed with its symmetry kept. On a coarser k-mesh that both codes took, VASP's gap with the supercell's PAW files differs from our DFT code's in HSE06 by −0.018 eV (−0.3%), and in DD-RSH-CAM by −0.079 eV (−0.9%). The conduction-band bottom is set by our DFT code's gap, so depths below it from VASP's cells would change by as much against VASP's own.", "DD-RSH-CAM's share of exact exchange comes from the electronic permittivity in r²SCAN, and wasn't made self-consistent. Fitted to the screening in the random-phase approximation on r²SCAN's bands, its inverse range is 1.50 Å⁻¹.", "The search can still miss a lower structure. In 91 settled defects of a random sample, twelve further random starting structures at each charge that they held lowered the least energy at some Fermi level by over 0.1 eV in 11, in r²SCAN's first supercell. The median of those falls was 0.4 eV (17% of the gap), and the largest 1.9 eV. Counting unstable charges too, 27 of 424 states fell by over 0.1 eV. This record's values include no such further random structures.", "To scale any error here, 0.1 eV is 1.4% of this crystal's gap in HSE06. The tests and other runs of ours that the methods' notes cite mostly used earlier builds of the programs."], "on r²SCAN": ["Aligned by the mean electrostatic potential, HSE06's valence-band top lies 0.86 eV below r²SCAN's, and its conduction-band bottom 0.11 eV above r²SCAN's, whose gap is 6.20 eV with the supercell's settings. Unless it is said below, a deep level stays put while those edges move, so its depth changes by that edge's shift.", "With r²SCAN, VASP also relaxed the states that are stable or nearly so in a larger supercell, of 182 atoms whose images lie 12.8 Å apart, and corrected them likewise. That changed their energies by +0.01 eV at +3, +0.02 eV at +2, +0.01 eV at +1, −0.01 eV at 0 and 0.00 eV at −1. The results include those changes, while the structures and the relaxation that follows a capture are the first cell's. Any other charge takes the change of the nearest one that was repeated. Counting from the valence-band top, the first cell alone gave (+3/+2) at 1.74 eV; (+2/+1) at 2.43 eV; (+1/0) at 5.25 eV; (0/−1) at 7.16 eV.", "At a charge of +3, it has 4 O at 1.74 Å, where Mg had 4 O at 1.94 Å. At a charge of +2, with one unpaired electron and 97% of the atoms' spin on one V, it has 4 O at 1.82 Å, where Mg had 4 O at 1.94 Å. At a charge of +1, with two unpaired electrons and 98% of the atoms' spin on one V, it has 4 O at 1.91 Å, where Mg had 4 O at 1.94 Å. At a charge of 0, with three unpaired electrons and 97% of the atoms' spin on one V, it has 4 O at 2.00 to 2.03 Å, where Mg had 4 O at 1.94 Å. At a charge of −1, with four unpaired electrons and 93% of the atoms' spin on one V, it has 4 O at 1.97 to 2.27 Å, where Mg had 4 O at 1.94 Å, and lies 0.3 Å off the site.", "At a charge of +2 the defect can capture an electron from the conduction-band bottom, which frees 4.76 eV. The atoms then move, by 1.2 amu^½ Å in mass-weighted distance, and give 1.33 eV to phonons, so the emission peaks at 3.43 eV. Of that relaxation, 0.43 eV is the correction for the cell's size, mostly for the ions' polarisation beyond it. The motion and its forces are only those within the cell. By the forces that set off that motion, the phonons' mean energy is 92 meV, and so the Huang–Rhys factor is 14. That makes the band 0.82 eV wide at half its height in the cold, and 0.85 eV at 300 K. The two states' parabolas cross 2.2 eV up, which is the classical barrier to capture without light. Any error in HSE06's gap passes into these energies. Stiff modes rule the phonons' mean energy, so the Huang–Rhys factor is a lower bound. This isn't the light of a transition within V's own d or f shells, which wasn't calculated. In our tests of an earlier version of this method in GaN, emission peaks were 0.15 to 0.9 eV too low, or 4 to 26% of its gap.", "Where V has a partly filled d or f shell, its levels are less sure, since r²SCAN misplaces such a shell.", "With the Fermi level at the valence-band top, the formation energy is 16.91 eV at a charge of −2 and 24.42 eV at −3. By these runs those charges are never stable, and in a larger cell the defect may not keep them.", "O₂ is taken as no richer than at 1000 K and 1 bar, and all else is at 0 K. With the Fermi level less than 3.68 eV above the valence-band top its energy is below zero, so it would form until it had pushed the Fermi level back.", "The size correction reaches 2.2 eV in the first supercell, so the energy at a charge of +3 is less sure. The level (0/−1) lies inside r²SCAN's own conduction band, and would leave the gap if it moved with that edge to HSE06's. The level (0/−1) lies so near the conduction-band bottom that the charge −1 may not be stable. HSE06 often makes so wide a gap too narrow, by a few tenths of an eV or, in the widest, by over 2 eV, so levels may lie further from one edge or both than is given, and one just inside the true gap may be missed. The edges' error also passes into the formation energies of charged states, and of those with a shallow or localised carrier.", "The chemical potentials rest on energies at 0 K in r²SCAN, by our DFT code, of the elements, the host and any competing phases, each relaxed within its symmetry and searched for lower magnetic states in small cells. Those phases were picked from lists of known and predicted crystals by earlier calculations and learned potentials' estimates, so one may have been missed. Unmeasured cells that seem to be only the host with a little of the guest weren't counted."], "on HSE06": ["Our DFT code then relaxed the perfect cell and eight of the defect's structures in HSE06, on the same lattice. The perfect cell's atoms hardly moved. The valence-band top and the gap of 7.18 eV are HSE06's by our DFT code for the crystal's own cell, whose atoms were relaxed likewise, but on a k-mesh and with its symmetry kept. That hardly changed the gap.", "At each structure's end our DFT code searched for a lower electronic state, with the net spin free. The atoms were held in that search, so it can miss a state that is lower only once they have moved. For the states that count it found none more than 0.03 eV lower.", "With r²SCAN, VASP also relaxed the states that are stable or nearly so in a larger supercell, of 182 atoms whose images lie 12.8 Å apart, and corrected them likewise. That changed their energies by +0.01 eV at +3, +0.02 eV at +2, +0.01 eV at +1, −0.01 eV at 0 and 0.00 eV at −1. HSE06 wasn't run in that cell, and its energies at those charges are given the same changes. Any other charge takes the change of the nearest one that was repeated.", "As the Fermi level rises through the gap, the defect's charge goes from +3 to +2, then +1, then 0, then −1. (+3/+2) lies 1.43 eV above the valence-band top and 5.75 eV below the conduction-band bottom. (+2/+1) lies 2.13 eV above the valence-band top and 5.05 eV below the conduction-band bottom. (+1/0) lies 5.08 eV above the valence-band top and 2.10 eV below the conduction-band bottom. (0/−1) lies 7.18 eV above the valence-band top and 0.00 eV below the conduction-band bottom.", "Counting from the valence-band top, the study from r²SCAN's energies, in the same gap, has (+3/+2) at 1.75 eV; (+2/+1) at 2.43 eV; (+1/0) at 5.23 eV; (0/−1) at 7.17 eV.", "At a charge of +3, it has 4 O at 1.71 Å, where Mg had 4 O at 1.94 Å. At a charge of +2, with one unpaired electron and 90% of the atoms' spin on one V, it has 4 O at 1.79 Å, where Mg had 4 O at 1.94 Å. At a charge of +1, with two unpaired electrons and 90% of the atoms' spin on one V, it has 4 O at 1.90 Å, where Mg had 4 O at 1.94 Å. At a charge of 0, with three unpaired electrons and 87% of the atoms' spin on one V, it has 4 O at 2.00 Å, where Mg had 4 O at 1.94 Å. At a charge of −1, with four unpaired electrons and 78% of the atoms' spin on one V, it has 4 O at 1.96 to 2.27 Å, where Mg had 4 O at 1.94 Å, and lies 0.3 Å off the site.", "The defect's own relaxation in HSE06 gained 0.08 eV at +3, 0.03 eV at +2, 0.02 eV at +1, 0.01 eV at 0, 0.01 eV at −1, 0.03 eV at −2 and 0.01 eV at −3.", "At a charge of +2 the defect can capture an electron from the conduction-band bottom, which frees 5.05 eV. The atoms then move, by 1.3 amu^½ Å in mass-weighted distance, and give 1.49 eV to phonons, so the emission peaks at 3.56 eV. Of that relaxation, 0.42 eV is the correction for the cell's size, mostly for the ions' polarisation beyond it. The motion and its forces are only those within the cell. By the forces that set off that motion, the phonons' mean energy is 94 meV, and so the Huang–Rhys factor is 16. That makes the band 0.88 eV wide at half its height in the cold, and 0.91 eV at 300 K. The two states' parabolas cross 2.1 eV up, which is the classical barrier to capture without light. Any error in HSE06's gap passes into these energies. Stiff modes rule the phonons' mean energy, so the Huang–Rhys factor is a lower bound. This isn't the light of a transition within V's own d or f shells, which wasn't calculated. This hybrid's light, as it's calculated here, wasn't checked against measurement.", "Where V has a partly filled d or f shell, its levels are less sure, since its starting structures and spins come from semilocal functionals, and a hybrid too can misplace such a shell.", "The level (0/−1) lies so near the conduction-band bottom that the charge −1 may not be stable. HSE06 often makes so wide a gap too narrow, by a few tenths of an eV or, in the widest, by over 2 eV, so levels may lie further from one edge or both than is given, and one just inside the true gap may be missed."], "on DD-RSH-CAM": ["Our DFT code then relaxed the perfect cell and eight of the defect's structures in DD-RSH-CAM, on the same lattice. The perfect cell's atoms moved by up to 0.01 Å, which gained 0.05 eV, and the defect's structures were given the same moves beforehand. The valence-band top and the gap of 9.24 eV are DD-RSH-CAM's by our DFT code for the crystal's own cell, whose atoms were relaxed likewise, but on a k-mesh and with its symmetry kept. That narrowed the gap by 0.02 eV. DD-RSH-CAM's share of exact exchange falls from 100% at short range to 34% at long range, which is the inverse of the crystal's electronic permittivity, and is half way between at 0.3 Å.", "At each structure's end our DFT code searched for a lower electronic state, with the net spin free. The atoms were held in that search, so it can miss a state that is lower only once they have moved. For the states that count it found none more than 0.03 eV lower.", "With r²SCAN, VASP also relaxed the states that are stable or nearly so in a larger supercell, of 182 atoms whose images lie 12.8 Å apart, and corrected them likewise. That changed their energies by +0.01 eV at +3, +0.02 eV at +2, +0.01 eV at +1, −0.01 eV at 0 and 0.00 eV at −1. DD-RSH-CAM wasn't run in that cell, and its energies at those charges are given the same changes. Any other charge takes the change of the nearest one that was repeated.", "As the Fermi level rises through the gap, the defect's charge goes from +3 to +2, then +1, then 0, then −1. (+3/+2) lies 2.04 eV above the valence-band top and 7.19 eV below the conduction-band bottom. (+2/+1) lies 2.75 eV above the valence-band top and 6.49 eV below the conduction-band bottom. (+1/0) lies 6.27 eV above the valence-band top and 2.97 eV below the conduction-band bottom. (0/−1) lies 8.99 eV above the valence-band top and 0.24 eV below the conduction-band bottom.", "Counting from the valence-band top, the study from r²SCAN's energies, in HSE06's gap of 7.2 eV, has (+3/+2) at 1.75 eV; (+2/+1) at 2.43 eV; (+1/0) at 5.23 eV; (0/−1) at 7.17 eV. That puts (+3/+2) 5.43 eV, (+2/+1) 4.76 eV, (+1/0) 1.96 eV and (0/−1) 0.01 eV below HSE06's conduction-band bottom.", "At a charge of +2, with one unpaired electron and 92% of the atoms' spin on one V, it has 4 O at 1.79 Å, where Mg had 4 O at 1.95 Å. At a charge of +1, with two unpaired electrons and 91% of the atoms' spin on one V, it has 4 O at 1.90 Å, where Mg had 4 O at 1.95 Å. At a charge of 0, with three unpaired electrons and 89% of the atoms' spin on one V, it has 4 O at 2.02 Å, where Mg had 4 O at 1.95 Å. At a charge of −1, with four unpaired electrons and 79% of the atoms' spin on one V, it has 4 O at 1.99 to 2.29 Å, where Mg had 4 O at 1.95 Å, and lies 0.3 Å off the site.", "The defect's own relaxation in DD-RSH-CAM gained 0.28 eV at +3, 0.10 eV at +2, 0.03 eV at +1, 0.02 eV at 0, 0.02 eV at −1, 0.07 eV at −2 and 0.05 eV at −3.", "At a charge of 0 the defect can capture a hole from the valence-band top, which frees 6.27 eV. The atoms then move, by 1.4 amu^½ Å in mass-weighted distance, and give 1.53 eV to phonons, so the emission peaks at 4.74 eV. Of that relaxation, 0.49 eV is the correction for the cell's size, mostly for the ions' polarisation beyond it. The motion and its forces are only those within the cell. By the forces that set off that motion, the phonons' mean energy is 86 meV, and so the Huang–Rhys factor is 18. That makes the band 0.85 eV wide at half its height in the cold, and 0.88 eV at 300 K. The two states' parabolas cross 3.7 eV up, which is the classical barrier to capture without light. Any error in DD-RSH-CAM's gap passes into these energies. Stiff modes rule the phonons' mean energy, so the Huang–Rhys factor is a lower bound. This isn't the light of a transition within V's own d or f shells, which wasn't calculated. This hybrid's light, as it's calculated here, wasn't checked against measurement.", "Where V has a partly filled d or f shell, its levels are less sure, since its starting structures and spins come from semilocal functionals, and a hybrid too can misplace such a shell.", "In our tests on oxides of Zn, Cd or main-group metals, DD-RSH-CAM's gap was usually wider than the measured one, in nine of them by 0.7 eV on average. So this gap may be too wide, and levels may lie nearer one edge or both than is given."]}, "run_times": ["HSE06 single point, with a search for lower states, in our DFT code, 2 runs (84 atoms): 163 to 672 s each on 8 vCPUs (AMD EPYC, Intel Xeon).", "HSE06 relaxation, with a search for lower states, in our DFT code, 9 runs (84 atoms): 75 to 2,106 s each on 8 vCPUs (AMD EPYC, Intel Xeon).", "HSE06 band edges of the host in our DFT code (14 atoms): 12 s on 16 vCPUs (AMD EPYC).", "HSE06 relaxation of the host's own cell in our DFT code (14 atoms): 20 s on 8 vCPUs (AMD EPYC).", "HSE06 band edges of the host in our DFT code (14 atoms): 80 s on 8 vCPUs (Intel Xeon).", "DD-RSH-CAM single point, with a search for lower states, in our DFT code, 2 runs (84 atoms): 335 to 1,001 s each on 8 vCPUs (AMD EPYC, Intel Xeon).", "DD-RSH-CAM relaxation, with a search for lower states, in our DFT code, 9 runs (84 atoms): 305 to 7,232 s each on 8 vCPUs (AMD EPYC, Intel Xeon).", "DD-RSH-CAM band edges of the host in our DFT code (14 atoms): 18 s on 16 vCPUs (AMD EPYC).", "DD-RSH-CAM relaxation of the host's own cell in our DFT code (14 atoms): 108 s on 8 vCPUs (Intel Xeon).", "DD-RSH-CAM band edges of the host in our DFT code (14 atoms): 52 s on 8 vCPUs (AMD EPYC).", "HSE06 single point of a reference in our DFT code, 2 runs (1 to 2 atoms): 21 to 24 s each on 8 vCPUs (AMD EPYC).", "r²SCAN single point, with a search for lower states, in our DFT code, 6 runs (84 atoms): 34 to 404 s each on 8 vCPUs (AMD EPYC, Intel Xeon).", "r²SCAN single point of a reference in our DFT code, 2 runs (1 to 2 atoms): 3 to 4 s each on 8 vCPUs (AMD EPYC).", "G₀W₀ of the host in our DFT code (14 atoms): 7 s on 16 vCPUs (AMD EPYC).", "G₀W₀ of a doped supercell in our DFT code (84 atoms): 34 s on 16 vCPUs (AMD EPYC)."]}